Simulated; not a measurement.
{"formula": "Li4PtGeO6", "space_group": "C2", "property": "refractive index and optical absorption", "method": {"name": "r²SCAN by independent particles, moved to HSE06's gap, without excitons, local fields, phonons or spin–orbit coupling", "program": "dft", "known_error": "In our tests on 54 crystals with direct gaps over 1.2 eV, it missed the refractive index measured below the gap by 3% on average, while Abbe numbers were about a quarter too high, and absorption near the edge was often only half the measured."}, "notes": ["If p, d or f levels of Pt form a band edge, spin–orbit coupling mixes them, which can brighten a weak or forbidden transition, though not one that parity forbids.", "If this gap lies between the filled and the empty d levels of Pt, excitations within that shell can absorb light far below it.", "The onsets share the error of HSE06's gap. We have no test on such crystals, and in our tests on nine compounds of Pd, Pt or Ir without moments, none an oxide, fluoride or chloride, HSE06 missed the measured gap by 0.3 eV on average, either way.", "Coordinates of k are in the reciprocal axes of the conventional cell.", "The remaining notes are on the crystal's structure and ground state.", "In our tests on compounds of Rh, Ir, Pd, Pt or Au with oxygen or a halogen, the gap in r²SCAN was typically 30 to 50% narrower than HSE06's, which may itself be too wide."], "values": {"refractive_index_at_long_wavelengths": 2.03, "electronic_permittivity": 4.11, "refractive_index_at_589_nm": 2.08, "refractive_index_at_589_nm_by_polarisation": {"perpendicular to the ab plane": 1.98, "along b": 2.12, "along a": 2.12}, "birefringence_at_long_wavelengths": 0.128, "birefringence_at_589_nm": 0.144, "abbe_number": 30, "onset_of_direct_absorption_at_1_per_μm_eV": 4.57, "onset_above_band_gap_eV": 0.23, "onset_of_direct_absorption_at_10_per_μm_eV": 4.68, "direct_absorption_at_589_nm_per_μm": 0, "efficiency_of_an_ideal_solar_cell_0.5_μm_thick_by_direct_absorption_percent": 0.0}, "structure": {"cell": {"a": 5.072, "b": 8.783, "c": 5.052, "beta": 109.72}, "sites": [["Li", "2a", 0, 0, 0], ["Li", "2a", 0, 0.324, 0], ["Li", "2a", 0, 0.6615, 0], ["Li", "2b", 0, 0.162, 0.5], ["Pt", "2b", 0, 0.4951, 0.5], ["Ge", "2b", 0, 0.8289, 0.5], ["O", "4c", 0.2234, 0.6701, 0.7294], ["O", "4c", 0.2353, 0.834, 0.2752], ["O", "4c", 0.2408, 0.9811, 0.7281]], "relaxed_in": "r²SCAN", "starting_structure": "a calculated one from the Open Quantum Materials Database"}, "ground_state": {"method": "r²SCAN", "program": "dft", "energy_above_hull_meV_per_atom": 0, "magnetic_order": "none"}, "notes_on_the_results": {"notes": ["Every transition is moved up by 1.38 eV, which makes the least direct gap 4.48 eV, as in HSE06. The band gap in HSE06 is 4.33 eV, and without phonons nothing is absorbed between the two.", "The transition across r²SCAN's least direct gap, at the zone-boundary point k = (0, 1, 0.5), is forbidden or nearly so: its Kane energy 2|p|²/m is under 0.01 eV. The first transition at that point whose mean Kane energy is 1 eV or more lies 1.79 eV higher.", "The polarisations' onsets lie close together: their spread, from where one reaches 1 per μm to where all do, is 0.06 eV.", "Up to 11 eV, the mean ε₂, smoothed by 0.1 eV, has peaks of 2.1 at 4.9 eV, 7.2 at 6.4 eV and 6.5 at 7.6 eV."]}, "run_times": {"this_property": ["HSE06 single point with band energies (12 atoms, 100 k-points, bands at 8 k-points): 23 s on 16 vCPUs (Intel Xeon).", "r²SCAN single point with independent-particle optics (12 atoms, 180 k-points, 73 bands, k·p interpolation between the k-points): 48 s on 4 vCPUs (Intel Xeon).", "r²SCAN single point with independent-particle optics (12 atoms, 180 k-points, 1 k-point for the optics, 23 empty bands): 25 s on 4 vCPUs (Intel Xeon).", "Together these used 11 vCPU-minutes."]}}